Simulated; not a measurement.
{"formula": "Tl2GaF5", "space_group": "Cmcm", "property": "relaxed structure and formation energy", "method": {"name": "r²SCAN", "program": "our DFT code", "known_error": "On oxides and halides in our tests, it missed measured formation enthalpies by 0.07 eV per atom and volumes by 1% on average. Its competing phases and elements may have used any of our builds. Put on one zero, their energies agreed within 0.13 meV per atom in nine of ten, but about one magnetic run in fifty ended in another state."}, "notes": ["The values with spin–orbit coupling rest on a further run, with no atom moved. All the others leave it out. In our tests on six compounds, our DFT code and VASP differed by 0.01 eV per atom on average in the coupling's effect on the formation energy.", "The hull is built from a list of measured and predicted phases of these elements, in the same method. Most of those were relaxed by a learned potential and then loosely by DFT, which in a few left the potential's cell as it was.", "Without spin–orbit coupling, which lowers free atoms of Tl, Pb, Bi and Po, the cohesive energy is too high.", "A label such as F1 counts that element's sites, in the structure's order.", "The formation energy is relative to hcp Tl, α-Ga and F₂ molecules.", "Our list of phases has no other structure of this formula, so none was compared.", "Without spin–orbit coupling, the gap in r²SCAN of a halide of Tl or Pb is typically about 10% too narrow.", "With spin–orbit coupling a gap in r²SCAN is usually too narrow, so it needn't be nearer the real one than the gap without."], "values": {"formation_energy_eV_per_atom": -2.456, "energy_above_hull_meV_per_atom": 12, "cohesive_energy_eV_per_atom": 3.88, "band_gap_eV": 4.5, "gap_is_direct": false, "least_direct_gap_eV": 4.62, "density_g_per_cm3": 6.3, "volume_Å3_per_atom": 18.88, "magnetic_order": "none", "formation_energy_with_spin_orbit_eV_per_atom": -2.405, "band_gap_with_spin_orbit_eV": 4.34, "least_direct_gap_with_spin_orbit_eV": 4.36, "dimensions_of_bonding": 3, "is_polar": false, "nearest_neighbours_Å": {"Ga–F": 1.87, "Tl–F": 2.8}, "neighbours": {"Tl": "9 F at 2.80 to 3.14 Å [1 more F at 3.27 Å]", "Ga": "6 F (4 at 1.87 and 2 at 1.95 Å) [GaF₆ octahedron]", "F1": "2 Ga at 1.95 Å (164° apart) and 2 Tl at 2.99 Å", "F2": "1 Ga at 1.87 Å and 4 Tl (2 at 2.88 and 2 at 3.02 Å)", "F3": "1 Ga at 1.87 Å and 4 Tl (2 at 2.80 and 2 at 3.14 Å)"}, "shortest_distances_of_other_pairs_Å": {"Tl–Ga": 3.63, "Ga–Ga": 3.87, "Tl–Tl": 3.87}, "lowest_mixture_of_other_formulas": [{"formula": "Tl3GaF6", "space_group": "C2/c", "share_of_atoms": 0.625, "formation_energy_eV_per_atom": -2.367, "structure_is_from": "our own calculations"}, {"formula": "TlGaF4", "space_group": "C2/c", "share_of_atoms": 0.375, "formation_energy_eV_per_atom": -2.636, "structure_is_by_analogy": true}], "energy_above_that_mixture_meV_per_atom": 12}, "structure": {"cell": {"a": 8.872, "b": 8.804, "c": 7.735}, "sites": [["Tl", "8g", 0.2491, 0.2603, 0.25], ["Ga", "4a", 0, 0, 0], ["F", "4c", 0, 0.0317, 0.25], ["F", "8e", 0.211, 0, 0], ["F", "8f", 0, 0.2106, 0.5332]], "relaxed_in": "r²SCAN", "before_relaxation": {"source": "a guess, made by putting other elements into another crystal's structure, and relaxing or resizing it with learned potentials", "space_group": "Cmcm", "cell": {"a": 8.594, "b": 9.293, "c": 7.615}, "sites": [["Tl", "8g", 0.2403, 0.2724, 0.25], ["Ga", "4a", 0, 0, 0], ["F", "4c", 0, 0.0414, 0.25], ["F", "8e", 0.2175, 0, 0], ["F", "8f", 0, 0.1992, 0.5443]]}}, "notes_on_the_results": {"notes": ["DFT reaches this structure both by itself and after a learned potential has taken the relaxation's first steps. No distortion of lower symmetry was looked for, except any that an order of spins or orbitals brings, so the crystal may be unstable against one.", "Through its 9 F, Tl shares faces with 3 Tl and 2 Ga, edges with 3 Tl and 2 Ga, and corners with 8 Tl. Through its 6 F, Ga shares faces with 4 Tl, edges with 4 Tl, and corners with 2 Ga (Ga–F–Ga 164°).", "No moments survive from a start with parallel spins.", "The band gap is indirect, from Γ to the zone-boundary point k = (1, 0, 0). The least direct gap lies at Γ. Here k is in the reciprocal axes of the conventional cell."]}, "run_times": {"relaxation_and_ground_state": ["The learned potential PET-MAD, first guess at the structure, which DFT may not use (16 atoms): 27 s on 4 vCPUs (Intel Xeon).", "Our DFT code, r²SCAN single point, 3 runs (16 atoms, 32 k-points): from 9 s to 10 s (spin-polarised) on 4 vCPUs, summing to 29 s.", "Our DFT code, r²SCAN relaxation, 3 runs (16 atoms, 32 k-points): from 8 s to 11 s (both of those: 5 steps) on 4 vCPUs (AMD EPYC), summing to 29 s.", "Our DFT code, r²SCAN relaxation (16 atoms, 144 k-points, 2 steps): 9 s on 16 vCPUs (Intel Xeon).", "Our DFT code, r²SCAN single point with band energies (16 atoms, 32 k-points, bands at 57 k-points): 10 s on 16 vCPUs (Intel Xeon).", "Our DFT code, r²SCAN single point with band energies (16 atoms, 32 k-points, bands at 8 k-points): 11 s on 4 vCPUs (Intel Xeon).", "Our DFT code, r²SCAN+SOC single point with band energies, 2 runs (16 atoms, 32 k-points): 12 s (with a search for the band edges over many further k-points) and 13 s (bands at 11 k-points) on 16 vCPUs (Intel Xeon).", "Together these used 18 vCPU-minutes."]}}